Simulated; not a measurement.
{"fragment": "RhH(CO)3", "formula": "RhC3HO3", "face": "Rh(111)", "about": "Part of a network of reactions for the thermal atomic layer deposition of Rh on itself. The slab was cut from the crystal at rev-vdW-DF2's lattice (a = 3.811 Å), and is 6.6 Å thick, with its lowest 50% of atoms held. In rev-vdW-DF2's tests of this slab with Cl, CO and an adatom, a finer k-mesh than the energies' moved an energy of adsorption by up to 0.01 eV (0.6%), a wider cell (where the site was the same) by 0.04 eV (2.1%), and more held layers by 0.06 eV (3.0%), where the percentages are of those energies' mean size. The clean slab has no moment in rev-vdW-DF2, but r²SCAN+rVV10 has a magnetic state that is 3 meV an atom lower, which isn't used.", "method": "Plane-wave PAW DFT. rev-vdW-DF2 made the structures and vibrations, from starts that learned potentials proposed, and r²SCAN+rVV10, optB88-vdW and RPBE are single points on those structures. optB88-vdW is close kin to rev-vdW-DF2, so their agreement shows little, and RPBE has no dispersion, so it binds large fragments too weakly. A star marks what is adsorbed. Each fragment is alone in its cell on a clean face, where a film that grows is crowded and rough. Energies are electronic, with no zero-point energy unless they say so. The slab is Rh64, with its lowest 32 atoms held, in a cell of 1.01 nm² by 25 Å, with a dipole correction. Its k-mesh is 2×2 shifted for structures and 3×3 shifted for energies, which are extrapolated from a Gaussian smearing of 0.2 eV. Each energy had a search for lower electronic states. rev-vdW-DF2's also tested for a magnet, and the other methods have spin only where it found one. Free molecules and solids were relaxed in rev-vdW-DF2 too, in cells and meshes of their own, and each method has one cutoff for them and the slab. Atoms count as bonded within 1.22 times the sum of their covalent radii plus 0.1 Å, and hollows of different stacking aren't told apart. Wavenumbers are with the slab held still, so by the reduced mass the stretch of a bond to one of its atoms is too low, by up to about half where that atom is much the lighter.", "search": "The learned potential PET-MAD relaxed 112 starts, which were made by docking it at random sites. It then tried 96 changes to the lowest. Another learned potential relaxed 144 more starts. DFT relaxed 5 of the proposed structures.", "known_errors": ["Against 9 binding energies of H, O and small molecules on Ru, Rh and Ir, derived from measurements, the mean absolute error was 0.33 eV (29% of the mean size) in rev-vdW-DF2, 0.49 (43%) in r²SCAN+rVV10, 0.33 (29%) in optB88-vdW and 0.29 (25%) in RPBE. In rev-vdW-DF2, all of them were too strong. RPBE's error is mostly that of NH₃ and two alkanes, which it binds too weakly or not at all. In rev-vdW-DF2, 7 differences between them of over 0.2 eV (0.61 on average) were 25% off, and 100% had the right sign. So rev-vdW-DF2 missed our pass mark (0.2 eV and 25%, with differences under 50% off and 85% right in sign). Trends between faces are barely tested. No measured case had a halogen, a precursor or a large ligand, or was on Mo or a compound.", "In all 26 whole reactions that were checked against tabulated enthalpies (of metal halides, carbonyls and RuO₄), all four methods put the way from the gaseous precursor to the film too far uphill, by a mean 1.6 to 1.9 eV a molecule (47% to 57% of the mean size). Their spread doesn't show this error, and how it's shared among the steps is unknown.", "A random 75 early fragments were searched again, about three times as hard and from another seed. In rev-vdW-DF2 that found a state over 0.1 eV lower (3% of a mean formation energy) in 6 of them, by at most 0.8 eV. The larger ones among them had had about 50 to 65 starts on PET-MAD, where later ones have 112."], "first_starts_that_became_something_else_on_PET-MAD": {"Rh(CO)3* + H*": 37, "RhH(CO)2* + CO*": 16, "Rh(CO)2* + CO* + H*": 7, "RhH(CO)* + 2 CO*": 2}, "formation_energy_eV": {"reaction": "Rh(solid) + 3 CH4(g) + 3 H2O(g) → RhH(CO)3* + 8.5 H2(g)", "rev-vdW-DF2": 3.21, "r²SCAN+rVV10": 3.51, "optB88-vdW": 3.04, "RPBE": 4.46, "range": "1.42 eV, 40% of their mean size (0.47 eV without RPBE)", "signs": "agree"}, "in_rev-vdW-DF2": {"bonded": "Rh to 3 Rh; C to 1 Rh; C to 3 Rh; H to 1 Rh", "bonds_to_the_slab_Å": {"Rh1–Rh(s)": [2.62, 2.79, 2.83], "C2–Rh(s)": [1.98], "C6–Rh(s)": [2.02, 2.06, 2.07], "H8–Rh(s)": [1.81]}, "own_bonds_Å": {"Rh1–C2": 2.02, "C2–O3": 1.18, "Rh1–C4": 1.89, "C4–O5": 1.15, "Rh1–O7": 2.28, "C6–O7": 1.23, "Rh1–H8": 1.67}, "bader_charge_e": -0.39, "bader_charges_e": {"Rh1": 0.48, "C2": 0.87, "O3": -1.08, "C4": 1.0, "O5": -1.09, "C6": 0.59, "O7": -1.06, "H8": -0.1}, "work_function_eV": {"clean": 5.43, "with_it": 5.83}, "d_band_centre_of_the_bonded_atoms_when_clean_eV": -1.77, "largest_move_of_a_slab_atom_Å": 0.17, "wavenumbers_cm-1": "45 51 52 75 99 144 179 227 265 351 359 364 384 392 417 434 448 461 505 1050 1456 1501 1804 2027", "poses_and_their_eV_above_it_on_the_structures_mesh": [["Rh to 3 Rh; C to 1 Rh; C to 3 Rh; H to 1 Rh", 0.0], ["Rh to 3 Rh; C to 1 Rh; C to 3 Rh; H to 1 Rh", 0.07], ["Rh to 3 Rh; C to 3 Rh (×2); O to 1 Rh; H to 2 Rh", 0.1], ["Rh to 3 Rh; C to 3 Rh (×2); O to 1 Rh; H to 2 Rh", 0.17], ["Rh to 3 Rh; C to 1 Rh (×2); H to 1 Rh", 0.4]], "structure_Å": "Rh1 0.00 0.00 2.30; C2 -1.50 -1.34 2.13; O3 -2.09 -1.95 2.94; C4 0.49 -0.39 4.08; O5 0.82 -0.65 5.15; C6 -1.45 2.02 1.36; O7 -1.35 1.81 2.57; H8 1.18 -1.11 1.88; Rh(s) 1.25 -1.10 0.06; Rh(s) -0.10 1.26 0.00; Rh(s) -1.48 -1.12 0.16; Rh(s) -1.48 3.61 0.10; Rh(s) -2.86 1.25 0.07"}, "notes_on_the_results": {"doubts": ["It has a ligand that touches its Rh only by another atom than the usual C, which is 2.66 Å away."]}, "run_times": ["a search for a fragment's poses with the learned potential PET-MAD (72 atoms): 1,164 s on 16 vCPUs (AMD EPYC).", "relaxations with a learned potential, and not DFT (72 atoms): 39 s on one shared H100.", "rev-vdW-DF2 relaxation of a slab, 6 runs (64 to 72 atoms): 27 to 229 s each on 16 vCPUs (AMD EPYC).", "rev-vdW-DF2 single point on a slab, with a search for lower electronic states, 3 runs (64 to 72 atoms): 18 to 494 s each on 16 vCPUs (AMD EPYC).", "r²SCAN+rVV10 single point on a slab, with a search for lower electronic states, 2 runs (64 to 72 atoms): 101 to 234 s each on 16 vCPUs (AMD EPYC).", "optB88-vdW single point on a slab, with a search for lower electronic states, 2 runs (64 to 72 atoms): 40 to 72 s each on 16 vCPUs (AMD EPYC).", "RPBE single point on a slab, with a search for lower electronic states, 2 runs (64 to 72 atoms): 29 to 62 s each on 16 vCPUs (AMD EPYC).", "rev-vdW-DF2 force constants of an adsorbate by finite differences in the DFT code, 2 runs (72 atoms): 441 to 532 s each on 16 vCPUs (AMD EPYC)."]}